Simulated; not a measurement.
{"formula": "Y6PSe5", "space_group": "C2/m", "property": "plasma frequency and Fermi velocity", "method": {"name": "r²SCAN", "program": "The DFT code and BoltzTraP2 26.3.1", "known_error": "In our tests on 28 metals, its plasma frequencies missed the measured ones by 13% in the median and were mostly too high, most of all in the magnets Fe and FeSn, at 1.7 and 2.6 times the measured."}, "notes": ["BoltzTraP2 interpolated the bands from 595 irreducible k-points. The sums over the Fermi surface are at 300 K, without spin–orbit coupling. The plasma frequency is Drude's, unscreened. All electrons are taken to have one mean free path λ, which isn't calculated. Correlations that make electrons heavier are left out."], "values": {"plasma_frequency_eV": 3.4, "rms_fermi_velocity_1e5_m_per_s": 5.2, "resistivity_times_mean_free_path_1e-16_ohm_m2": 23.5, "lowest_plasma_frequency_eV": 2.84, "highest_plasma_frequency_eV": 3.83, "resistivity_times_mean_free_path_along_best_axis_1e-16_ohm_m2": 19.1, "resistivity_times_mean_free_path_along_worst_axis_1e-16_ohm_m2": 31.7}, "structure": {"cell": {"a": 7.033, "b": 12.223, "c": 7.06, "beta": 109.43}, "sites": [["Y", "4i", 0.2358, 0, 0.7642], ["Y", "8j", 0.236, 0.1568, 0.2356], ["P", "2a", 0, 0, 0], ["Se", "2d", 0, 0.5, 0.5], ["Se", "4g", 0, 0.3333, 0], ["Se", "4h", 0, 0.1712, 0.5]], "relaxed_in": "r²SCAN", "starting_structure": "a calculated one from the Alexandria database"}, "ground_state": {"method": "r²SCAN", "program": "dft", "energy_above_hull_meV_per_atom": 0, "magnetic_order": "none"}, "notes_on_the_results": {"notes": ["The plasma frequency is 3.83 eV at 10° from the normal to the bc plane, 3.47 along b and 2.84 at 10° from c, with a root mean square of 3.40. On their own k-mesh, these sums have 0.39 states per eV and atom at the Fermi level.", "The resistivity times λ is 19.1 × 10⁻¹⁶ Ω m² at 10° from the normal to the bc plane, 22.9 along b and 31.7 at 10° from c, with a harmonic mean of 23.5."]}, "run_times": {"this_property": ["r²SCAN single point with band energies, 5 runs (12 atoms, 180 k-points): from 12 s (bands at 88 k-points) to 28 s (bands at 595 k-points) on 16 vCPUs (AMD EPYC), summing to 88 s.", "BoltzTraP2, band interpolation and Boltzmann transport, 3 runs (12 atoms, 6 bands): from 4 s (88 irreducible k-points) to 5 s (222 irreducible k-points) on 4 vCPUs (AMD EPYC), summing to 13 s.", "Together these used 24 vCPU-minutes."]}}